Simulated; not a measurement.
{"step": "Al(CH3)2(Cp)* → Al(CH3)2* + (Cp)*", "abbreviations": {"Cp": "cyclopentadienyl, C5H5"}, "face": "CoAl(110)", "about": "Part of a network of reactions for the thermal atomic layer deposition of CoAl on itself. The slab was cut from the crystal at rev-vdW-DF2's lattice (a = 2.839 Å), and is 6.2 Å thick, with its lowest 50% of atoms held and Al and Co outermost. It's the face that NiAl and RhAl have lowest in rev-vdW-DF2, and its surface energy is 5% above that of CoAl's own lowest, (210), at the middle of the film's range of chemical potentials. In rev-vdW-DF2's tests of this slab with Cl, CO and an adatom, a finer k-mesh than the energies' moved an energy of adsorption by up to 0.02 eV (0.8%), a wider cell (where the site was the same) by 0.006 eV (0.3%), and more held layers by 0.04 eV (1.9%), where the percentages are of those energies' mean size. The clean slab has no moment in rev-vdW-DF2, but r²SCAN+rVV10 has a magnetic state that is 41 meV an atom lower, which isn't used.", "method": "Plane-wave PAW DFT in our DFT code. rev-vdW-DF2 made the structures and vibrations, from starts that learned potentials proposed, and r²SCAN+rVV10, optB88-vdW and RPBE are single points on those structures. optB88-vdW is close kin to rev-vdW-DF2, so their agreement shows little, and RPBE has no dispersion, so it binds large fragments too weakly. A star marks what is adsorbed. Each fragment is alone in its cell on a clean face, where a film that grows is crowded and rough. Energies are electronic, with no zero-point energy unless they say so. The slab is Al32Co32, with its lowest 32 atoms held, in a cell of 0.91 nm² by 25 Å, with a dipole correction. Its k-mesh is 2×2 shifted for structures and 3×3 shifted for energies, which are extrapolated from a Gaussian smearing of 0.2 eV. Each energy had a search for lower electronic states. rev-vdW-DF2's also tested for a magnet, and the other methods have spin only where it found one. Wavenumbers are with the slab held still, so by the reduced mass the stretch of a bond to one of its atoms is too low, by up to about half where that atom is much the lighter. Reactants and products are each at their lowest found, and apart, from runs that aren't among those timed here. Free molecules and solids were relaxed in rev-vdW-DF2 too, in cells and meshes of their own, and each method has one cutoff for them and the slab. Atoms count as bonded within 1.22 times the sum of their covalent radii plus 0.1 Å, and hollows of different stacking aren't told apart.", "search": "The learned potential PET-MAD began 32 scans, and refined the lowest, which it also tried at 24 other places. Another learned potential climbed from 32 copies of the lowest tops. DFT tried 2 of the lowest paths, and a lower one may exist. Moves between sites and conformers are taken to be faster than the step. One calculator jumped between all these structures, which is the likely cause of any warning on its trajectory's energy.", "known_errors": ["Against 15 barriers of small molecules on Ru, Rh, Ir and NiAl, derived from measurements (three are those of functionals that match molecular beams, one of them RPBE), the mean absolute error was 0.41 eV (46% of the mean size) in rev-vdW-DF2, 0.50 (55%) in r²SCAN+rVV10, 0.35 (39%) in optB88-vdW and 0.16 (18%) in RPBE. On average rev-vdW-DF2 put the 7 from the gas 0.56 eV (77%) too low, the 5 splittings on the surface 0.29 eV (31%) too low and the 3 recombinations 0.28 eV (22%) too high. In rev-vdW-DF2, 29 differences between them of over 0.2 eV (0.87 on average) were 58% off, and 86% had the right sign. So rev-vdW-DF2 missed our pass mark (0.2 eV and 25%, with differences under 50% off and 85% right in sign). RPBE met it. Trends between faces are barely tested. No measured case had a halogen, a precursor or a large ligand, or was on Mo or a silicide.", "In all 26 whole reactions that were checked against tabulated enthalpies (of metal halides, carbonyls and RuO₄), all four methods put the way from the gaseous precursor to the film too far uphill, by a mean 1.6 to 1.9 eV a molecule (47% to 57% of the mean size). Their spread doesn't show this error, and how it's shared among the steps is unknown.", "A random 162 steps were searched again on PET-MAD alone, about three times as hard and from another seed. In rev-vdW-DF2 its top was over 0.1 eV lower (about 14% of a typical barrier) in 24, and that much higher in 11. Only 10 of the lower ones were converged saddles that lead to the products, and those were at most 0.5 eV lower.", "As a test of the program alone, VASP made r²SCAN+rVV10 single points on the same structures for 1099 steps of smaller fragments without spin. Its barriers differed from our DFT code's by a mean 0.004 eV (0.6% of their mean size), and by at most 0.03."], "outcome": "The top is a saddle that was converged on DFT's forces, with a negative curvature along its mode. DFT relaxations from its two sides gave the structures before and after it. Those could stop at 0.05 eV/Å, so either may be a shelf and no true minimum.", "top_above_the_reactants_eV": {"r²SCAN+rVV10": 0.2, "optB88-vdW": 0.18, "RPBE": 0.18}, "top_above_the_free_molecule_eV": {"r²SCAN+rVV10": -2.21, "optB88-vdW": -1.37, "RPBE": 0.31, "signs": "differ, but only by RPBE's"}, "reaction_energy_eV": {"rev-vdW-DF2": -0.57, "r²SCAN+rVV10": -0.37, "optB88-vdW": -0.73, "RPBE": -0.97, "range": "0.60 eV, 91% of their mean size (0.36 eV without RPBE)", "signs": "agree"}, "rates": {"about": "By transition-state theory, at kT/h over the highest in free energy of the top and the two sides, with no tunnelling, diffusion or count of equivalent paths. Where two fragments meet, a constant is per site, and is to be multiplied by both coverages. The adsorbate's atoms vibrate harmonically on a rigid slab, with imaginary modes and those under 50 cm⁻¹ raised to that, which understates the entropy of what is loosely bound.", "°C": [200, 300, 400], "forward": {"rev-vdW-DF2_zero_point_change_to_the_top_eV": -0.01, "rev-vdW-DF2_prefactor_over_the_top_at_300_°C_per_s": "3.6e+12", "log10_rate_constant_per_s": {"rev-vdW-DF2": [11.0, 11.3, 11.5], "r²SCAN+rVV10": [10.6, 10.9, 11.2], "optB88-vdW": [10.7, 11.1, 11.3], "RPBE": [10.8, 11.1, 11.3], "range": [0.4, 0.4, 0.3], "range_without_RPBE": [0.4, 0.4, 0.3]}}, "backward": {"rev-vdW-DF2_zero_point_change_to_the_top_eV": -0.02, "rev-vdW-DF2_prefactor_over_the_top_at_300_°C_per_s": "3.5e+10", "log10_rate_constant_per_s": {"rev-vdW-DF2": [3.0, 4.3, 5.2], "r²SCAN+rVV10": [4.8, 5.7, 6.4], "optB88-vdW": [1.1, 2.7, 3.8], "RPBE": [-1.5, 0.6, 2.0], "range": [6.3, 5.1, 4.4], "range_without_RPBE": [3.7, 3.0, 2.6]}}, "from_the_gas": {"about": "Of an ideal gas that is trapped at every collision, and then either leaves or takes this step, on 15 sites a nm².", "collisions_per_site_and_s_at_10_Pa": [7300.0, 6600.0, 6100.0], "log10_chance_per_collision": {"rev-vdW-DF2": [0.0, 0.0, 0.0], "r²SCAN+rVV10": [0.0, 0.0, 0.0], "optB88-vdW": [0.0, 0.0, 0.0], "RPBE": [-10.8, -10.3, -9.9], "range": [10.8, 10.3, 9.9], "range_without_RPBE": [0.0, 0.0, 0.0]}}}, "in_rev-vdW-DF2": {"apart": {"Al(CH3)2(Cp)*": "Al to 2 Al and 1 Co; C to 1 Al and 2 Co; H to 1 Co; C to 1 Al and 1 Co (×2); C to 1 Co (×2); C to 1 Al", "Al(CH3)2*": "Al to 2 Al and 2 Co", "(Cp)*": "C to 1 Al; C to 1 Co (×2); C to 1 Al and 1 Co (×2)"}, "along_the_path": {"before": {"eV_against_the_top_on_the_structures_mesh": -0.15, "parting_Al1–C14_Å": 2.08, "bonded": "Al to 2 Al and 1 Co; C to 1 Al and 2 Co; H to 1 Co; C to 1 Al and 1 Co (×2); C to 1 Co (×2); C to 1 Al"}, "top": {"eV_against_the_top_on_the_structures_mesh": 0.0, "parting_Al1–C14_Å": 2.5, "bonded": "Al to 2 Al and 1 Co; C to 1 Al and 2 Co; H to 1 Co; C to 1 Al and 1 Co (×3); C to 1 Co; C to 1 Al"}, "after": {"eV_against_the_top_on_the_structures_mesh": -0.96, "parting_Al1–C14_Å": 4.01, "bonded": "Al to 2 Al and 2 Co; C to 1 Al and 2 Co; H to 1 Co; C to 1 Al and 1 Co (×2); C to 1 Co (×2); C to 1 Al"}}, "at_the_top": {"bonds_to_the_slab_Å": {"Al1–Co(s)": [2.23], "Al1–Al(s)": [2.69, 3.02], "C6–Co(s)": [2.14, 2.18], "C6–Al(s)": [2.31], "H9–Co(s)": [1.65], "C10–Co(s)": [2.12], "C10–Al(s)": [2.38], "C12–Co(s)": [2.05], "C14–Al(s)": [2.19], "C16–Co(s)": [2.12], "C16–Al(s)": [2.39], "C18–Co(s)": [2.06], "C18–Al(s)": [2.53]}, "own_bonds_Å": {"Al1–C2": 1.96, "Al1–C6": 2.41, "C6–H9": 1.22, "C10–C12": 1.45, "Al1–C14": 2.5, "C12–C14": 1.49, "C14–C16": 1.53, "C10–C18": 1.49, "C16–C18": 1.45}, "bader_charge_e": -1.03, "bader_charges_e": {"Al1": 1.71, "C2": -0.72, "C6": -0.6, "C10": -0.3, "C14": -0.58, "C16": -0.25, "C18": -0.21}, "work_function_eV": {"clean": 5.0, "with_it": 3.87}, "d_band_centre_of_the_bonded_atoms_when_clean_eV": -0.72, "largest_move_of_a_slab_atom_Å": 0.2, "wavenumbers_cm-1": "166i 73 85 99 142 150 170 200 248 267 280 289 335 340 373 389 503 558 631 639 656 705 725 729 785 795 823 887 910 917 924 939 947 1020 1036 1143 1158 1178 1207 1239 1301 1311 1394 1403 1415 1605 1825 2760 2790 2900 2927 3002 3008 3023 3036 3040 3055", "structure_Å": "Al1 0.00 0.00 1.88; C2 0.14 0.55 3.76; H3 -0.64 0.11 4.40; H4 1.12 0.26 4.18; H5 0.07 1.64 3.83; C6 -2.12 -1.08 1.51; H7 -2.99 -0.52 1.94; H8 -1.55 -1.30 2.44; H9 -2.55 -2.22 1.48; C10 2.77 -3.50 1.80; H11 3.76 -3.70 2.22; C12 2.13 -2.21 1.92; H13 2.67 -1.38 2.38; C14 0.66 -2.39 2.16; H15 0.31 -2.15 3.18; C16 0.44 -3.88 1.90; H17 -0.41 -4.35 2.40; C18 1.72 -4.56 1.84; H19 1.89 -5.49 2.39; Al(s) 1.71 -0.16 -0.19; Al(s) 0.03 -2.41 0.06; Co(s) -0.98 -0.20 -0.11; Al(s) -3.38 -0.05 -0.14; Co(s) -2.42 -2.39 -0.15; Al(s) 3.33 -4.85 -0.08; Co(s) 2.57 -2.50 -0.06; Co(s) 0.83 -4.70 -0.02"}}, "notes": ["Past the top further bonds part, to give Al(CH3)* + (Cp)* + CH3*, so the path doesn't end at the equation's products, and any backward rate follows only from detailed balance.", "In RPBE the reactant lies above the free molecule at this structure, so that method's rates here mean little.", "No barrier was sought between the gas and its adsorbed state."], "doubts": ["Some of these results are doubtful; see the notes after them."], "notes_on_the_results": {"doubts": ["Al(CH3)2(Cp)* has a ring that lies on the slab, and holds its Al by only one carbon, so it's well on the way to splitting."]}, "run_times": ["a search for a fragment's poses with the learned potential PET-MAD (83 atoms): 1,166 s on 16 vCPUs (AMD EPYC).", "a search for a step's saddles with the learned potential PET-MAD (83 atoms): 1,967 s on 16 vCPUs (AMD EPYC).", "rev-vdW-DF2 search for a saddle and its ends in our DFT code, with the learned potential PET-MAD choosing the steps, 2 runs (83 atoms): 455 to 963 s each on 16 vCPUs (AMD EPYC).", "rev-vdW-DF2 relaxation of a slab in our DFT code (64 atoms): 17 s on 16 vCPUs (AMD EPYC).", "rev-vdW-DF2 single point on a slab in our DFT code, with a search for lower electronic states, 3 runs (64 to 83 atoms): 11 to 476 s each on 16 vCPUs (AMD EPYC).", "r²SCAN+rVV10 single point on a slab in our DFT code, with a search for lower electronic states, 2 runs (64 to 83 atoms): 66 to 140 s each on 16 vCPUs (AMD EPYC).", "optB88-vdW single point on a slab in our DFT code, with a search for lower electronic states, 2 runs (64 to 83 atoms): 23 to 54 s each on 16 vCPUs (AMD EPYC).", "RPBE single point on a slab in our DFT code, with a search for lower electronic states, 2 runs (64 to 83 atoms): 18 to 31 s each on 16 vCPUs (AMD EPYC).", "searches for saddles and their ends with a learned potential, and not DFT (83 atoms): 31 s on one shared H100.", "rev-vdW-DF2 force constants of an adsorbate by finite differences in our DFT code, 4 runs (83 atoms): 332 to 921 s each on 16 vCPUs (AMD EPYC, Intel Xeon)."]}